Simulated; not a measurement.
{"property": "capture of carriers at a defect's level", "host": "hafnon, HfSiO₄", "formula": "HfSiO4", "space_group": "I4_1/amd", "defect": "Y on a site of Hf", "symbol": "Y_Hf", "level": "(0/-1)", "series": ["Capture at the levels of Y_Hf in hafnon, HfSiO₄", "Capture at the (0/-1) level of Y_Hf in hafnon, HfSiO₄, alone and with a neighbouring defect", "Capture at the (0/-1) level of defects on a site of Hf in hafnon, HfSiO₄", "Capture at the (0/-1) level of Y on a cation's site, in several hosts"], "method": "Every value is calculated by DFT, and not measured, in our plane-wave PAW DFT code. Each is under its method's name: the screened hybrid HSE06; DD-r²SCAN, which is r²SCAN with a share of 1/ε∞ = 0.269 of unscreened exact exchange; the middle-range hybrid HISS; or plain r²SCAN, whose gap is too narrow. The cell has 180 sites, on r²SCAN's lattice, with one mean-value k-point and smooth cutoffs centred on 510 eV (HSE06 and HISS) and 540 eV (DD-r²SCAN and r²SCAN). Each charge's start came from a search of many sites, shapes and spins in r²SCAN and HSE06, on an earlier build. HSE06 relaxed those starts. To find two states that a downhill path joins, one charge's structure is then given the other charge and relaxed. Each method relaxed both states at those spins, and followed each along the line through the minima, with closed shells kept unpolarised. Lower electronic states were searched for at both minima's structures, and not at the other points. The points take a looser SCF tolerance than the default, which moved a test's energy by under 0.2 meV. Where the carrier leaves its orbital on the defect, the difference of the two curves is extended as a straight line. Levels have Kumagai and Oba's correction (Phys. Rev. B 89, 195205), and count from that method's own band edges. The ions beyond the cell are added, as a second vibration that a point charge displaces, to the relaxation energies, Huang–Rhys factors, light, barriers and cross-sections. Cross-sections follow Alkauskas, Yan and Van de Walle (Phys. Rev. B 90, 075202), on each method's anharmonic curves. All take HSE06's electron–phonon coupling with the bands within 26 meV of the edge, uncorrected for the cell's charge, and a point charge's Sommerfeld factor at HSE06's harmonic mean mass. That analysis is by our own code. There is no spin–orbit coupling, dispersion term, vibrational entropy or narrowing of the gap by vibrations.", "lab_check": {"result": "This kind missed most of the marks that were set before it was compared with measurements. Only its levels passed. The figures are HSE06's, mostly for Si, Ge and GaN, and no gate oxide or silicon nitride was checked.", "levels": "Passed in HSE06 and DD-r²SCAN, and missed in the other two. 55 of 57 were found, and missed by 0.13 eV on average (10% of the gap), and by up to 0.67. DD-r²SCAN's missed by 0.13, HISS's by 0.18 and r²SCAN's by 0.28. Differences within a host missed by 0.14 eV, which is 90% of their mean size, though those over 0.2 eV had the right sign in 93% of pairs. The only three in oxides (Ga₂O₃ and ZnO) were all about 0.4 eV too shallow (34 to 71% of their depth). HSE06's gaps of GaN and AlN are 8% too narrow, and the other hybrids' 5 to 16% too wide. Oxides' gaps may be further off.", "relaxation_energies": "Missed. 20 were too large by 0.17 eV on average (53% of the measured mean), as an offset and not a factor, and the other hybrids' were larger still. In GaN about 0.07 eV of that comes from how the measured ones are defined. Changes within a host were good to 28%, and those over 0.1 eV had the right sign in 96% of pairs. Ten phonon energies were 37% too low, largely as they leave out the ions beyond the cell.", "light": "Missed. All 16 energies were too low, by 0.45 eV on average (17%; DD-r²SCAN's missed by 12% and HISS's by 11%) and by up to 1.3 in ZnO, though changes over 0.2 eV within a host all had the right sign. Ten widths in GaN were within 11% on average, but their order was unreliable.", "cross_sections": "Missed badly. 30 of 44 got a value. The 16 that release under three times their relaxation energy were off by a median factor of 10, and by up to 10⁵. The other 14 were off by a median factor of about 6,000, and by up to 10¹⁰ or more, nearly all too low, as were all 7 at attractive centres.", "barriers": "Missed. The cross-sections' own had a value for only 11, which missed by 0.02 eV on average, or as much as their size. Of the 16 classical barriers on the curves, 8 were under 0.1 eV, and the rest were 0.12 to 2.3 eV. So a high barrier or a small cross-section here doesn't show that the real capture is slow."}, "known_error": "A random sample, of 69 levels of 25 defects, was repeated in HSE06 in a cell about twice as large, at one k-point. In gaps over 2 eV the levels moved by 0.3% of the gap on average, the relaxation energies by 1.5% of their mean and the barriers by 5% of theirs. In narrower gaps those were 1.3%, 7% and 27%, the last mostly in a few cases. Cross-sections typically moved under twofold, but at worst by over 10⁵ (in Ge). By the later, fuller set of those repeats, about one in nine distances between the minima, and one in seven Huang–Rhys factors, moved by 10% or more. Searching 26 crossings in all coordinates changed their barriers by about 20% of their mean, and lowered 5 by over 0.1 eV. In a small cell, VASP's HSE06 repeated 172 sums of the two relaxation energies to 0.3% of their mean in the wider gaps, and to 0.5% in the narrower. In one more it ended in another electronic state, and was 55% higher. A barrier that rests on an extended curve is rough. Searching 61 defects again, with three times the random moves, found a lower state at 7 of their 183 stable charges (4%).", "definitions": "Q is the mass-weighted distance along the straight line from the higher charge's minimum (x = 0) to the lower's (x = 1). A charge's relaxation energy is its energy at the other's structure above its own minimum. Its phonon energy is from the cell's curvature along Q about that minimum, and its Huang–Rhys factor counts the phonons in its relaxation. A barrier on the curves is the least classical energy at which the two states meet, with the carrier at its band's edge. Tunnelling or a crossing off the line can make a real activation energy far lower, and a repulsive centre's field adds to it. Marcus's is (released − λ)²/4λ, for the mean relaxation energy λ, where the two are within twofold. A capture is inverted if it releases more than the final charge's relaxation energy. Light's energies are vertical ones, between the level and that band's edge. They're given where they lie in the gap and both charges keep the carrier on the defect, and don't show that it glows. A width is at half height, for a Gaussian. It takes one vibration along the line for all those in the cell, and so is narrower than they would give wherever soft and stiff ones both take part. A cross-section is for direct capture by many phonons alone, into one final structure, and is the coefficient over √(3kT/m), with the density-of-states mass. It leaves out capture through excited or hydrogen-like states, other vibrations, Auger capture and light, so a real one can be far larger. The carrier is taken to be in its band, though many oxides trap holes by themselves. A host's atom between the sites, with an empty site beside it, has sometimes just swung aside by about 1 Å, with its bonds whole. A small v is a vacancy.", "notes_with_values_in_HSE06_unless_they_name_another_method": ["Some of these results are doubtful; see the notes after them."], "band_gap_eV": {"HSE06": 7.24, "DD-r²SCAN": 8.59, "HISS": 8.21, "r²SCAN": 5.99}, "level_above_valence_band_eV": {"HSE06": 0.32, "DD-r²SCAN": 1.0, "HISS": 0.75}, "distance_between_the_minima_u½Å": {"HSE06": 3.52, "DD-r²SCAN": 3.65, "HISS": 3.7}, "longest_move_of_an_atom_Å": {"HSE06": 0.41, "DD-r²SCAN": 0.37, "HISS": 0.37}, "part_of_each_relaxation_energy_from_ions_beyond_the_cell_eV": 0.31, "states": [{"charge": 0, "net_spin_μB": 1, "structure_in_HSE06": "One Y lies on an 8-fold site of Hf, with 8 O at 2.21 to 2.38 Å.", "relaxation_is_a_rough_one_from_an_extended_curve_in": "HSE06 and HISS", "relaxation_energy_eV": {"HSE06": 1.05, "HISS": 1.53}, "phonon_energy_meV": {"HSE06": 26, "DD-r²SCAN": 28, "HISS": 29}, "Huang_Rhys_factor": {"HSE06": 32.0, "HISS": 46.0}}, {"charge": -1, "net_spin_μB": 0, "structure_in_HSE06": "One Y lies on an 8-fold site of Hf, with 8 O at 2.22 to 2.37 Å.", "relaxation_energy_eV": {"HSE06": 1.67, "DD-r²SCAN": 1.76, "HISS": 1.82}, "phonon_energy_meV": {"HSE06": 32, "DD-r²SCAN": 32, "HISS": 33}, "Huang_Rhys_factor": {"HSE06": 46.0, "DD-r²SCAN": 48.0, "HISS": 50.0}}], "electron_capture": {"reaction": "Y_Hf(0) + e⁻ → Y_Hf(-1)", "centre": "neutral", "energy_released_eV": {"HSE06": 6.92, "DD-r²SCAN": 7.59, "HISS": 7.46}, "barrier_rests_on_an_extended_curve_in": "DD-r²SCAN and HISS", "barrier_on_the_curves_eV": {"HSE06": "over 2.5", "DD-r²SCAN": "over 2.5", "HISS": "over 2.5"}, "Marcus's_barrier_eV": {"HSE06": "over 2.5", "HISS": "over 2.5"}, "emitted_light_eV": {"HSE06": 5.25, "DD-r²SCAN": 5.83, "HISS": 5.64}, "its_width_at_0_K_eV": {"HSE06": 0.66, "DD-r²SCAN": 0.64, "HISS": 0.65}, "doubts_on_the_cross_section": "In HSE06 the capture releases over three times its relaxation energy, where one vibration gives far too little, and other routes usually take over.", "direct_multiphonon_cross_section_at_300_K_cm²": {"HSE06": "under 1e-24", "DD-r²SCAN": "under 1e-24", "HISS": "under 1e-24"}, "in_HSE06": {"coupling_eV_per_u½Å": 0.034, "coupling_taken_at": "Y_Hf(0)", "Sommerfeld_factor_at_300_K": 1.0}}, "hole_capture": {"reaction": "Y_Hf(-1) + h⁺ → Y_Hf(0)", "centre": "attractive", "energy_released_eV": {"HSE06": 0.32, "DD-r²SCAN": 1.0, "HISS": 0.75}, "barrier_rests_on_an_extended_curve_in": "HSE06, DD-r²SCAN and HISS", "barrier_on_the_curves_eV": {"DD-r²SCAN": 0.04}, "Marcus's_barrier_eV": {"HSE06": 0.2, "HISS": 0.13}, "absorbed_light_that_frees_the_carrier_eV": {"HSE06": 1.99, "DD-r²SCAN": 2.76, "HISS": 2.57}, "doubts_on_the_cross_section": "An attractive centre often captures much faster through its hydrogen-like states. A value over 1.2e-14 cm² passes what s-wave scattering allows at 300 K, so it only shows that the capture is very fast.", "direct_multiphonon_cross_section_at_300_K_cm²": {"HSE06": 5.3e-15, "DD-r²SCAN": 3e-13, "HISS": 1.9e-14}, "its_range_among_the_hybrids_in_decades": 1.8, "in_HSE06": {"coupling_eV_per_u½Å": 0.03, "coupling_taken_at": "Y_Hf(0)", "Sommerfeld_factor_at_300_K": 21.0, "coefficient_at_300_K_cm³_per_s": 3.3e-08, "cross_section_cm²": {"150 K": 1e-15, "450 K": 1.2e-14}, "its_activation_energy_near_300_K_eV": 0.06}}, "agreement_between_methods": {"the_level_lies": {"in the gap's lower half": "HSE06, DD-r²SCAN and HISS"}, "the_lower_barrier_on_the_curves_is": {"the hole's": "HSE06, DD-r²SCAN and HISS"}, "the_electron's_capture_is": {"inverted": "HSE06, DD-r²SCAN and HISS"}}, "atoms_in_HSE06": {"orbital_that_takes_the_carrier": "By Löwdin's projections at x = 0.5 and one k-point, which can make like atoms differ, it has 36% on O9 (mostly p), 22% on O12 (mostly p) and 9% on O4 (mostly p), and 34% on the half of the atoms that is furthest from the defect.", "bonds_and_near_distances_that_change_most_Å_from_0_to_-1": ["Hf1–O9 2.822 → 2.325", "O9–O12 2.31 → 2.78", "O4–Y1 2.355 → 2.222", "Hf1–O11 2.190 → 2.278", "Hf3–O12 2.199 → 2.114", "Hf1–O10 2.198 → 2.280", "Hf2–O13 2.182 → 2.255"], "columns": "atom | place at x = 0, in Å from the defect's middle | move to x = 1, in Å | moments at x = 0 and 1, in μB | Bader charges likewise", "nearest_atoms": ["Y1 | 0.00 0.00 0.00 | 0.00 -0.01 0.01 | 0.00 0.00 | 2.33 2.32", "O1 | 2.18 0.00 0.41 | 0.01 -0.01 0.00 | 0.00 0.00 | -1.56 -1.56", "O2 | -2.18 0.00 0.40 | -0.01 -0.01 0.00 | 0.00 0.00 | -1.56 -1.56", "O3 | 0.00 -2.18 -0.39 | 0.00 -0.02 0.01 | 0.00 0.00 | -1.55 -1.56", "O4 | 0.02 2.33 -0.33 | -0.02 -0.16 -0.05 | 0.07 0.00 | -1.53 -1.56", "O5 | 1.25 0.02 -2.00 | 0.01 -0.03 0.00 | 0.00 0.00 | -1.56 -1.56", "O6 | -1.25 0.02 -2.00 | -0.01 -0.04 0.00 | 0.00 0.00 | -1.56 -1.56", "O7 | 0.00 1.22 2.04 | 0.00 0.03 -0.02 | 0.00 0.00 | -1.54 -1.56", "O8 | 0.01 -1.28 2.01 | -0.01 0.01 0.01 | 0.00 0.00 | -1.56 -1.56", "Hf1 | -0.01 3.21 1.63 | 0.01 0.06 -0.13 | 0.00 0.00 | 2.84 2.85", "O9 | -0.21 4.74 -0.73 | 0.21 -0.17 0.30 | 0.52 0.00 | -1.15 -1.54", "O10 | 1.21 3.29 3.45 | 0.01 0.02 -0.03 | 0.00 0.00 | -1.54 -1.54", "O11 | -1.22 3.29 3.46 | 0.00 0.01 -0.03 | 0.00 0.00 | -1.54 -1.54", "Hf2 | 0.03 6.69 0.04 | -0.02 -0.10 -0.03 | 0.00 0.00 | 2.84 2.84", "O12 | -1.17 6.49 -1.90 | -0.04 0.10 -0.01 | 0.31 0.00 | -1.32 -1.54", "Hf3 | -3.33 6.55 -1.48 | 0.04 0.02 -0.01 | 0.00 0.00 | 2.85 2.85", "O13 | 0.01 7.78 1.93 | -0.01 0.01 0.00 | 0.00 0.00 | -1.54 -1.54"]}, "curves_in_HSE06": {"columns": "x | Q in u½Å | the cell's energy in eV above its own minimum, of Y_Hf(0) | of Y_Hf(-1). Brackets mark a point that the curve leaves out, as one charge's electrons are changing their state there or before it, and a dash one that wasn't obtained.", "points": ["-1.30 | -4.57 | 2.650 | 8.494", "-1.01 | -3.55 | 1.438 | 6.128", "-0.70 | -2.47 | 0.631 | 4.193", "-0.42 | -1.46 | 0.201 | 2.802", "0.00 | 0.00 | 0.000 | 1.366", "0.25 | 0.88 | 0.055 | 0.771", "0.50 | 1.76 | 0.175 | 0.349", "0.75 | 2.64 | (0.231) | 0.090", "1.00 | 3.52 | (0.195) | 0.000", "1.31 | 4.62 | (0.340) | 0.165", "1.59 | 5.58 | (0.788) | 0.641", "1.84 | 6.46 | (1.568) | 1.450", "2.07 | 7.27 | – | 2.660"]}, "host_crystal": {"primitive_cell_Å": ["3.2906 3.2906 2.9854", "-3.2906 -3.2906 2.9854", "3.2906 -3.2906 -2.9854"], "supercell_matrix": [[3, 1, 1], [-1, 0, 2], [-2, -3, -2]], "nearest_image_Å": 13.7, "means_over_directions_in_r²SCAN": {"optical_permittivity": 3.72, "static_permittivity": 11.6, "mean_longitudinal_optical_phonon_meV": 95}, "masses_of_one_band_and_valley_in_HSE06": {"electron": {"density_of_states": 6.1, "harmonic_mean": 2.6}, "hole": {"density_of_states": 3.6, "harmonic_mean": 2.3}}}, "notes_on_the_results": {"notes_with_values_in_HSE06_unless_they_name_another_method": ["In DD-r²SCAN and HISS the carrier changes its orbital on the defect between the minima. The curves keep to one orbital, so barriers beyond that change are less sure.", "In r²SCAN a carrier spread over the cell on relaxing, so there are no values."]}, "run_times": ["HSE06 relaxation and search for lower electronic states in our DFT code, 3 runs (180 atoms): 29 to 35 s each on one H100.", "HSE06 in our DFT code: both charges' relaxations, the points of both curves, and the searches for lower electronic states (180 atoms): 297 s on one H100.", "HSE06 relaxation of the perfect supercell, and band edges in the primitive cell, in our DFT code (180 atoms): 23 s on one H200.", "HSE06 electron–phonon couplings with the band edges in our DFT code (180 atoms): 191 s on one H100.", "DD-r²SCAN in our DFT code: both charges' relaxations, the points of both curves, and the searches for lower electronic states (180 atoms): 410 s on one H100.", "DD-r²SCAN relaxation of the perfect supercell, and band edges in the primitive cell, in our DFT code (180 atoms): 21 s on one H200.", "HISS in our DFT code: both charges' relaxations, the points of both curves, and the searches for lower electronic states (180 atoms): 367 s on one H100.", "HISS relaxation of the perfect supercell, and band edges in the primitive cell, in our DFT code (180 atoms): 57 s on one H200.", "r²SCAN in our DFT code: both charges' relaxations, the points of both curves, and the searches for lower electronic states (180 atoms): 1,086 s on 32 vCPUs (AMD EPYC).", "r²SCAN relaxation of the perfect supercell, and band edges in the primitive cell, in our DFT code (180 atoms): 29 s on 32 vCPUs (AMD EPYC)."]}